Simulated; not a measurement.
{"material": "amorphous Ni₄₈B₂₉P₂₃", "nominal_atomic_percent": {"B": 29.0, "Ni": 48.0, "P": 23.0}, "how_its_cells_were_made": "The learned potential PET-MAD-S 1.6 cooled 6 melts of about 100 atoms (starting temperature 1900 to 2100 K) at 54 to 58 K/ps, with its pressure corrected to DFT's, to 45% of their starting temperature, and then to 300 K in a few ps. VASP, in r²SCAN at one k-point, without spin, then relaxed each glass's atoms and volume at 0 K. So fast a quench leaves more disorder than a real glass has, and the composition may really crystallise or unmix.", "cell": "Number 6 of 6. One cell's values scatter about the glass's.", "atoms_in_the_cell": {"B": 29, "Ni": 48, "P": 23}, "structure": {"method": "A learned potential's quench, relaxed in r²SCAN by VASP.", "cubic_cell_side_angstrom": 10.191, "positions_angstrom": {"B": [[8.64, 0.79, 0.89], [0.31, 1.54, 9.04], [3.49, 7.93, 4.03], [7.19, 6.76, 2.66], [6.0, 3.04, 4.3], [9.26, 1.72, 6.43], [7.52, 2.04, 3.77], [10.05, 0.56, 7.54], [9.36, 2.19, 0.3], [8.39, 0.82, 4.96], [8.51, 3.7, 0.41], [3.9, 6.5, 6.76], [8.83, 5.02, 7.95], [7.5, 4.15, 7.04], [4.81, 0.78, 2.1], [5.43, 2.19, 9.6], [5.21, 9.23, 1.89], [6.04, 1.77, 2.93], [2.46, 5.74, 7.26], [1.23, 7.34, 5.3], [0.79, 2.02, 2.61], [9.25, 9.51, 4.25], [0.44, 6.38, 3.97], [9.24, 3.52, 6.88], [0.56, 8.85, 4.59], [2.36, 7.42, 6.54], [7.98, 4.9, 9.46], [7.95, 2.35, 7.65], [5.82, 1.99, 1.21]], "Ni": [[4.05, 4.02, 4.53], [5.38, 3.71, 2.49], [5.64, 6.25, 9.96], [7.01, 8.38, 7.87], [7.07, 5.91, 7.91], [9.37, 3.27, 8.86], [4.24, 9.83, 3.7], [4.06, 0.48, 6.4], [1.69, 2.9, 4.34], [8.95, 9.06, 0.81], [3.86, 2.29, 0.75], [4.11, 4.4, 6.99], [7.87, 5.43, 1.23], [9.35, 7.53, 5.1], [0.05, 7.46, 9.05], [6.31, 3.88, 0.16], [2.5, 4.25, 9.7], [2.39, 9.04, 5.22], [5.45, 0.25, 0.18], [10.17, 5.19, 10.1], [0.4, 0.57, 5.4], [2.07, 5.44, 4.5], [7.41, 1.81, 9.57], [9.54, 2.26, 3.93], [3.17, 8.21, 2.07], [8.79, 5.21, 5.82], [0.8, 9.78, 9.06], [0.83, 2.45, 7.24], [8.22, 0.28, 2.85], [2.69, 1.26, 2.62], [9.94, 3.65, 1.93], [0.53, 0.06, 2.96], [7.76, 4.19, 3.55], [0.9, 1.22, 0.8], [6.18, 0.97, 4.97], [0.15, 7.86, 2.57], [5.92, 7.3, 5.83], [6.01, 3.1, 7.85], [6.25, 4.82, 5.55], [7.36, 9.05, 4.69], [7.71, 2.44, 1.79], [0.56, 5.02, 7.58], [5.31, 7.58, 3.35], [7.91, 0.38, 7.13], [7.67, 2.75, 5.66], [2.51, 8.22, 9.81], [4.56, 9.21, 8.45], [0.41, 8.75, 6.89]], "P": [[1.64, 4.65, 1.45], [10.0, 4.53, 4.0], [7.54, 9.83, 9.43], [2.64, 0.96, 4.8], [2.22, 2.11, 9.28], [7.47, 6.5, 4.54], [5.91, 9.47, 6.35], [4.24, 6.2, 4.85], [8.91, 7.26, 7.32], [5.19, 7.14, 8.01], [5.74, 5.75, 1.86], [4.6, 4.48, 9.13], [3.16, 3.4, 2.6], [1.91, 6.54, 2.57], [7.08, 8.69, 2.36], [9.34, 6.94, 0.88], [2.1, 4.02, 6.28], [1.86, 6.22, 9.1], [2.48, 8.97, 7.69], [4.92, 2.55, 5.98], [1.27, 9.27, 1.1], [4.13, 1.17, 8.63], [4.59, 8.18, 0.3]]}}, "density": {"method": "The volume that VASP's r²SCAN gave after the learned potential's quench.", "known_error": "Against 31 measured amorphous metals it was 3% high on average, and its root-mean-square error in a change was 9%.", "g_per_cm3": 6.03}, "resistivity": {"method": "Calculated by the Kubo–Greenwood formula, in r²SCAN without spin, by our plane-wave PAW DFT code, at 500 eV on a shifted 3×3×3 mesh. The formula's delta function is broadened to a half-width of 0.1 eV at 1/e of its height. The conductivity is averaged over the axes. The structure is VASP's relaxed one, with no thermal motion, so the temperature enters only by the Fermi function. Spin–orbit coupling, localisation beyond the cell, and a real sample's impurities, voids and surfaces are left out.", "known_error": "Our check covered only alloys that are at least half metal, which this isn't. One paper's six films of Ta, W or Mo, with over half Si and N, came out at 0.4 to 1.1 of their measured values.", "at_300_k_microohm_cm": 206.0, "at_other_broadenings_microohm_cm": {"0.05 eV": 209.0, "0.2 eV": 207.0, "0.4 eV": 203.0}}, "density_of_states": {"method": "Our sums over the same levels, in r²SCAN without spin, by our plane-wave PAW DFT code, each broadened by exp(−x²/s²) with s = 0.15 eV, and counting both spins.", "known_error": "It wasn't checked against measurements. A measured Sommerfeld coefficient is larger than the bare one, by the electrons' coupling to vibrations and spins.", "at_the_fermi_level_per_ev_and_atom": 0.38}, "run_times": ["r²SCAN ground state and Kubo–Greenwood sums in our DFT code (100 atoms): 110 s on 16 vCPUs (AMD EPYC)."]}